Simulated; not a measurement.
{"formula": "Sc12GaAl3", "space_group": "P4/mmm", "property": "orbital make-up of the electronic states", "method": {"name": "r²SCAN, with Löwdin's projections of the states", "program": "our DFT code", "known_error": "In our tests on 61 crystals, our DFT code and VASP agreed within 0.05 eV on a centre and 1 point on a share nine times in ten, but another choice of orbitals often changes a share by 10 to 60% of itself, and typically moves a centre by 0.1 eV, or by 0.3 for an early metal's d and 0.7 for a metal's p."}, "notes": ["Our DFT code projects the states on free atoms' orbitals, made orthogonal by Löwdin's method, and our own script averages over energy, so counts and shares are approximate.", "A shell's centre is the mean energy of the middle 80% of its filled states, over all its element's atoms, and its marks are the means around their 10% and 90% points. Its count includes its share of the bonds, so a formally empty shell has one too.", "Energies are from the Fermi level, and states are counted down to −17 eV. A shell may have gaps between its marks, so its centre is a mean and needn't be a level. Weight in a distant band can pull a mark far out, and the centre too.", "Densities of states are of both spins, and are converged to about 5%, except beside narrow peaks and in dips. Those at the Fermi level are averaged over about 0.1 eV, so beside a steep edge they take in its tail.", "The rest of the states lies in shells that aren't named, such as most elements' outer s, or in no orbital, as between the atoms. Most metals' empty p shells aren't projected on, so their neighbours' counts and shares take in part of that weight.", "The d shell of Sc is wide enough to take in part of the neighbours' states, so its weight in the filled states and at the Fermi level can be too high.", "The remaining notes are on the crystal's structure and ground state.", "r²SCAN can give a metal moments that are too large, or that the real one lacks, and can choose the wrong order."], "values": {"filled_shells": {"Sc 3d": {"electrons_per_atom": 1.9, "centre_eV": -1.1, "lower_mark_eV": -3.1, "upper_mark_eV": -0.2}, "Ga 4s": {"electrons_per_atom": 1.3, "centre_eV": -6.37, "lower_mark_eV": -7.2, "upper_mark_eV": -4.2}, "Ga 4p": {"electrons_per_atom": 2.9, "centre_eV": -1.89, "lower_mark_eV": -3.5, "upper_mark_eV": -0.8}, "Al 3p": {"electrons_per_atom": 2.8, "centre_eV": -1.84, "lower_mark_eV": -3.5, "upper_mark_eV": -0.8}}, "states_at_the_fermi_level_per_eV_per_atom": 0.75, "mean_states_per_eV_per_atom_in_ranges_from_the_fermi_level": {"−1.5 to 0 eV": 1.0, "−0.3 to 0 eV": 0.97, "0 to 0.3 eV": 0.76, "0 to 1.5 eV": 1.11}, "shares_at_the_fermi_level_percent": {"Sc 3d": 81, "Al 3p": 4, "Ga 4p": 1, "the rest": 13}, "states_at_the_fermi_level_per_eV_per_atom_of_its_element": {"Sc 3d": 0.81, "Ga 4s": 0.003, "Ga 4p": 0.16, "Al 3p": 0.17}}, "structure": {"cell": {"a": 4.428, "c": 17.714}, "sites": [["Sc", "1a", 0, 0, 0], ["Sc", "1b", 0, 0, 0.5], ["Sc", "2g", 0, 0, 0.2484], ["Sc", "4i", 0, 0.5, 0.1232], ["Sc", "4i", 0, 0.5, 0.3744], ["Ga", "1c", 0.5, 0.5, 0], ["Al", "1d", 0.5, 0.5, 0.5], ["Al", "2h", 0.5, 0.5, 0.2488]], "relaxed_in": "r²SCAN", "starting_structure": "a calculated one from the Alexandria database"}, "ground_state": {"method": "r²SCAN", "program": "our DFT code", "energy_above_hull_meV_per_atom": 40, "magnetic_order": "ferromagnetic"}, "notes_on_the_results": {"notes": ["Within 1.5 eV of the Fermi level the density of states, per eV and atom and averaged over about 0.1 eV, is highest (1.72) at +0.95 eV. It stays above half of that from +0.28 to +1.48 eV. Within 1.5 eV of the Fermi level it is lowest (0.57) at the lower end of that range."]}, "run_times": {"this_property": ["Our DFT code, r²SCAN single point with density of states (16 atoms, 192 k-points, 900-point k-mesh for the density of states, spin-polarised): 76 s on 16 vCPUs (AMD EPYC)."]}}